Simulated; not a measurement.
{"formula": "Hf3PN6", "space_group": "Cmc2_1", "property": "Seebeck coefficient against doping and temperature", "of": {"carriers": "holes"}, "method": {"name": "Boltzmann equation at a constant relaxation time, on HSE06's bands with spin–orbit coupling, as our own script fitted them to its levels and r²SCAN's", "program": "The DFT code and BoltzTraP2 26.3.1", "known_error": "In our tests on five undoped semimetals at 300 K, it had the wrong sign in two, and missed the measured coefficients by 8 to 79 μV/K, while it gave another, Fe₂VAl, a false gap of about 1 eV. In later tests with the DFT code on ScAs and WSi₂, whose bands overlap by over 1 eV, it had the right signs, and missed their small coefficients by up to 7 μV/K. Our only test on a doped crystal whose bands overlap by over 0.1 eV in r²SCAN was Cu₃SbSe₄, which is really a semiconductor, and there it missed measured coefficients by up to 370 μV/K."}, "notes": ["Each mass is that of one parabolic band with as many holes and the same conductivity or Seebeck coefficient. Those are of the holes alone, and count the undoped crystal's own among them. The Seebeck mass is null where no such band was found.", "While one sign of carrier conducts, the coefficient depends on how the relaxation time changes with energy, and not on its length. The second set of values has scattering in proportion to the density of states, which in doped crystals missed measurements by more, nearly always falling short, and sometimes had the wrong sign. Among undoped semimetals it had the measured sign in CoSi, NbP, NbAs, TaAs and ScAs, but on r²SCAN's bands not in Fe₂VAl.", "Doping only moves the Fermi level in the static crystal's bands, which is crude at 10²¹ per cm³. Phonon drag and polarons are left out, and whether the crystal can be so doped or so heated isn't calculated."], "caution": "Some of these results are doubtful; see the notes after them.", "structure": {"cell": {"a": 8.611, "b": 10.758, "c": 4.886}, "sites": [["Hf", "4a", 0, 0.1068, 0], ["Hf", "8b", 0.187, 0.392, 0.0475], ["P", "4a", 0, 0.3035, 0.5927], ["N", "4a", 0, 0.2891, 0.2629], ["N", "4a", 0, 0.4467, 0.7186], ["N", "8b", 0.1514, 0.2392, 0.7415], ["N", "8b", 0.1604, 0.0121, 0.2845]], "relaxed_in": "r²SCAN", "starting_structure": "a calculated one from the Alexandria database"}, "values": {"net_doping_per_cm3": [1e+18, 1e+19, 1e+20, 1e+21], "seebeck_coefficient_microvolt_per_K": {"300 K": [1, 1, 2, 1], "600 K": [6, 6, 5, -2], "900 K": [10, 10, 9, -1]}, "seebeck_coefficient_with_scattering_by_density_of_states_microvolt_per_K": {"300 K": [2, 2, 2, -4], "600 K": [7, 7, 5, -9], "900 K": [11, 11, 8, -14]}, "seebeck_coefficient_by_axis_microvolt_per_K": {"a": {"300 K": [28, 29, 28, 19], "600 K": [54, 54, 52, 42], "900 K": [82, 82, 81, 91]}, "b": {"300 K": [16, 16, 16, 13], "600 K": [31, 31, 30, 36], "900 K": [52, 52, 53, 89]}, "c": {"300 K": [1, 1, 2, 0], "600 K": [6, 6, 5, -2], "900 K": [9, 9, 8, -3]}}, "conductivity_over_relaxation_time_1e18_per_ohm_m_s": {"300 K": [250, 250, 250, 260], "600 K": [250, 250, 250, 260], "900 K": [250, 250, 250, 260]}, "conductivity_over_relaxation_time_by_axis_1e18_per_ohm_m_s": {"a": {"300 K": [2.6, 2.6, 2.8, 5.4], "600 K": [2.7, 2.7, 2.9, 5.4], "900 K": [2.8, 2.8, 3.1, 5.9]}, "b": {"300 K": [3.5, 3.6, 3.7, 5.5], "600 K": [3.6, 3.6, 3.8, 5.6], "900 K": [3.7, 3.7, 3.9, 6.3]}, "c": {"300 K": [750, 750, 750, 780], "600 K": [740, 740, 750, 760], "900 K": [730, 730, 740, 760]}}, "undoped_seebeck_coefficient_microvolt_per_K": {"300 K": 1, "600 K": 6, "900 K": 10}, "undoped_seebeck_coefficient_with_scattering_by_density_of_states_microvolt_per_K": {"300 K": 2, "600 K": 7, "900 K": 11}, "undoped_seebeck_coefficient_by_axis_microvolt_per_K": {"a": {"300 K": 28, "600 K": 54, "900 K": 82}, "b": {"300 K": 16, "600 K": 31, "900 K": 52}, "c": {"300 K": 1, "600 K": 6, "900 K": 9}}, "undoped_conductivity_over_relaxation_time_1e18_per_ohm_m_s": {"300 K": 250, "600 K": 250, "900 K": 250}, "undoped_conductivity_over_relaxation_time_by_axis_1e18_per_ohm_m_s": {"a": {"300 K": 2.6, "600 K": 2.7, "900 K": 2.8}, "b": {"300 K": 3.5, "600 K": 3.6, "900 K": 3.7}, "c": {"300 K": 750, "600 K": 740, "900 K": 730}}, "undoped_carriers_of_each_sign_per_cm3": {"300 K": 4.2e+21, "600 K": 4.2e+21, "900 K": 4.2e+21}, "fermi_level_below_the_valence_band_top_eV": {"300 K": [0.96, 0.96, 0.98, 1.19], "600 K": [0.96, 0.96, 0.98, 1.19], "900 K": [0.96, 0.96, 0.98, 1.18]}, "conductivity_mass_in_electron_masses": {"300 K": [0.7, 0.7, 0.7, 0.68], "600 K": [0.71, 0.71, 0.7, 0.7], "900 K": [0.72, 0.72, 0.71, 0.71]}, "seebeck_mass_in_electron_masses": {"300 K": [null, null, null, null], "600 K": [0.49, 0.48, 0.44, null], "900 K": [0.5, 0.5, 0.45, null]}, "highest_power_factor_over_relaxation_time_1e10_W_per_m_K2_s": {"300 K": 0.24, "600 K": 0.98, "900 K": 2.4}, "doping_at_that_power_factor_per_cm3": {"300 K": 2e+20, "600 K": 1e+17, "900 K": 1e+17}, "seebeck_coefficient_at_that_power_factor_microvolt_per_K": {"300 K": 3, "600 K": 6, "900 K": 10}, "overlap_of_these_bands_eV": 1.82}, "ground_state": {"method": "r²SCAN", "program": "dft", "energy_above_hull_meV_per_atom": 74, "magnetic_order": "none"}, "notes_on_the_results": {"notes": ["The bands are r²SCAN's, corrected by a fit to HSE06's own levels at 62 k-points. Near the edges the fit misses a point that is left out of it by about 16 meV, on average.", "The bands have an overlap of 1.82 eV, against an overlap of 1.17 eV in r²SCAN with spin–orbit coupling. A narrow gap or an overlap can change much with the method, and these results with it. HSE06 was made self-consistent on a thin k-mesh, which can widen a narrow gap by about 0.05 eV.", "Within 0.3 eV of their top, the valence bands have maxima at a point near k = (0.43, 0.07, 0) (2 valleys, in one spin–orbit branch) and at Γ (one valley, in one spin–orbit branch, 0.02 eV lower). Here k is in the reciprocal axes of the conventional cell. Valleys with a barrier of under 15 meV between them count as one. Where the coupling parts the spins, a valley that is named for a point may lie beside it.", "BoltzTraP2 interpolated the bands from 790 k-points that symmetry leaves distinct, and misses further points in and around the overlap by about 10 meV.", "If the real crystal has a gap, even HSE06 may leave it too narrow or closed, since the structure was relaxed without one, which can move the bonds that set it.", "The undoped crystal's own electrons and holes change the coefficient by 10 μV/K or more up to 10²¹ per cm³ at 300 K, up to 10²¹ at 600 K and up to 10²¹ at 900 K, and the second set's often at heavier doping and lower temperature too. Those values, of which some even have their sign reversed, hang on the overlap, and on giving electrons and holes the same relaxation time.", "The undoped values hang on the overlap, and the coefficient above all on the assumption that electrons and holes have the same relaxation time.", "The values without an axis are for grains of all orientations side by side. It can conduct under 5% as well along a and along b as it does at best, so the coefficient there is of little use, and a few carriers of the other sign can set it.", "The highest power factor is sought among the dopings of 10¹⁷ to 10²¹ per cm³ that give the coefficient the carriers' own sign, and leave the Fermi level within 0.5 eV of the overlap. At 600 and 900 K it is still rising at one of those limits. At 300, 600 and 900 K its coefficient is under 100 μV/K in size, so the carriers' own conduction of heat would leave a poor thermoelectric."]}, "run_times": {"this_property": ["r²SCAN+SOC single point with band energies, 17 runs (20 atoms, 224 k-points): from 36 s (bands at 1 k-point) to 3.2 min (bands at 65 k-points) on 16 vCPUs, summing to 29 min.", "Gaussian-process model of a hybrid's correction to the bands, 5 runs: 2 to 3 s each on 4 vCPUs (AMD EPYC), summing to 12 s.", "HSE06+SOC single point with band energies, 8 runs (20 atoms, 16 k-points, light settings): from 3.2 min (bands at 6 k-points) to 6.4 min (bands at 9 k-points) on 32 vCPUs (Intel Xeon), summing to 36 min.", "BoltzTraP2, band interpolation and Boltzmann transport (20 atoms, 28 bands, 790 irreducible k-points): 43 s on 4 vCPUs (AMD EPYC).", "BoltzTraP2, band interpolation and search for valleys (20 atoms, 28 bands, 790 irreducible k-points): 27 s on 4 vCPUs (AMD EPYC).", "Together these used 27 vCPU-hours."]}}